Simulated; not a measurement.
{"formula": "Au(O2)Cl", "space_group": "C2/c", "property": "refractive index and optical absorption", "method": {"name": "r²SCAN+rVV10 by independent particles, moved to HSE06's gap, without excitons, local fields, phonons or spin–orbit coupling", "program": "dft", "known_error": "In our tests on 54 crystals with direct gaps over 1.2 eV, it missed the refractive index measured below the gap by 3% on average, while Abbe numbers were about a quarter too high, and absorption near the edge was often only half the measured."}, "notes": ["Local fields, which are strong in an O–O pair, would lower the index most along its bond, and can halve the birefringence.", "Coordinates of k are in the reciprocal axes of the conventional cell.", "The remaining notes are on the crystal's structure and ground state.", "With spin–orbit coupling a gap in r²SCAN+rVV10 is usually too narrow, so it needn't be nearer the real one than the gap without."], "caution": "Some of these results are doubtful; see the notes after them.", "values": {"refractive_index_at_long_wavelengths": 2.55, "electronic_permittivity": 6.51, "refractive_index_at_589_nm": 2.97, "refractive_index_at_589_nm_by_polarisation": {"along b": 2.43, "perpendicular to the bc plane": 2.47, "along c": 3.81}, "birefringence_at_long_wavelengths": 0.382, "birefringence_at_589_nm": 1.387, "abbe_number": null, "onset_of_direct_absorption_at_1_per_μm_eV": 1.12, "onset_above_band_gap_eV": 0.19, "onset_of_direct_absorption_at_10_per_μm_eV": 2.21, "direct_absorption_at_589_nm_per_μm": 6.5, "efficiency_of_an_ideal_solar_cell_0.5_μm_thick_by_direct_absorption_percent": 24.5}, "structure": {"cell": {"a": 4.774, "b": 18.263, "c": 3.411, "beta": 93.23}, "sites": [["Au", "4c", 0.25, 0.25, 0], ["Cl", "4e", 0, 0.6473, 0.25], ["O", "8f", 0.1265, 0.0368, 0.7598]], "relaxed_in": "r²SCAN+rVV10", "starting_structure": "a calculated one from the Alexandria database"}, "ground_state": {"method": "r²SCAN+rVV10", "program": "dft", "energy_above_hull_meV_per_atom": 186, "magnetic_order": "none"}, "notes_on_the_results": {"notes": ["Every transition is moved up by 0.60 eV, which makes the least direct gap 1.07 eV, as in HSE06. The band gap in HSE06 is 0.93 eV, and without phonons nothing is absorbed between the two.", "The transition across r²SCAN+rVV10's least direct gap, at the zone-boundary point k = (0, 1, 0), is weak: its Kane energy 2|p|²/m is 0.16 eV, as a mean over polarisations. The first transition at that point whose mean Kane energy is 1 eV or more lies 1.98 eV higher.", "Some polarisation reaches 1 per μm at 1.07 eV, and at 1.92 eV all of them do, a spread of 0.85 eV. The first polarisation lies along b and the last at 29° from a, 90° apart.", "Up to 8 eV, the mean ε₂, smoothed by 0.1 eV, has 5 peaks, of which the lowest in energy and the most prominent are 7.3 at 2.6 eV, 5.9 at 3.3 eV, 4.5 at 5.7 eV and 7.8 at 7.6 eV.", "Light of 589 nm lies above the direct gap, so the index there is the real part of a complex one, which we haven't tested and which can change fast with the wavelength. The mean index rises by 0.5569 from 656 to 486 nm, for an Abbe number of 3.5, which doesn't count, since the crystal absorbs at or near those wavelengths.", "Sunlight (AM1.5G) offers 51.9 mA/cm² above the band gap of 0.93 eV, of which a film 500 nm thick on a mirror, with no reflection at its front, absorbs 42.0 by direct transitions. With only the radiative loss of a perfect absorber with that gap, a film's efficiency would be 24.5%. That is as uncertain as the absorption near the edge.", "The shift exceeds the gap that it corrects, so the strength of the absorption near the edge is uncertain. Local fields would lower the index and the absorption most for light polarised perpendicular to its layers. In our tests on four layered semiconductors, that index less the one within the layers was 0.2 to 0.6 too high, so a large birefringence may be half the real one, and a small one many times too small or of the wrong sign. If p, d or f levels of Au form a band edge, spin–orbit coupling mixes them, which can brighten a weak or forbidden transition, though not one that parity forbids, and can shrink the spread between polarisations.", "Spin–orbit coupling, which is left out, narrows the least direct gap by 0.07 eV, and may move the onsets by as much.", "The onsets share the error of HSE06's gap. In our tests on 27 semiconductors to which it gave under 1 eV, HSE06 missed the measured gap by 0.2 eV on average.", "The remaining notes are on the crystal's structure and ground state.", "In r²SCAN+rVV10, a gap as narrow as this crystal's is often half the real one, or less."]}, "run_times": {"this_property": ["HSE06 single point with band energies (8 atoms, 96 k-points, bands at 2 k-points): 51 s on 16 vCPUs (Intel Xeon).", "r²SCAN+rVV10 single point with independent-particle optics (8 atoms, 216 k-points, 54-point k-mesh for the optics, 68 bands, k·p interpolation between the k-points): 35 s on 4 vCPUs (AMD EPYC).", "r²SCAN+rVV10 single point with independent-particle optics (8 atoms, 216 k-points, 1 k-point for the optics, 11 empty bands): 21 s on 4 vCPUs (AMD EPYC).", "Together these used 17 vCPU-minutes."]}}